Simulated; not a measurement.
{"formula": "HgCd7Te8", "space_group": "F-43m", "property": "point defect", "of": {"defect": "interstitial H"}, "method": {"name": "HSE06 supercell at one k-point, with the atoms relaxed from where r²SCAN+rVV10 left them after a search in PBEsol, and corrected for its size, with r²SCAN+rVV10's changes of energy in a larger supercell of 128 atoms", "program": "VASP 6.6.1, with our DFT code for the band gap and the permittivities, and pydefect 0.10.1 for the correction", "known_error": "Hydrogen's levels were 0.09 eV from measured ones on average in eight semiconductors; those tests had no larger supercell and no relaxation in the hybrid."}, "notes": ["Charges from +1 to −1 were calculated, in a supercell of 64 atoms whose images lie 13.0 Å apart. There, at one mean-value k-point, away from Γ, VASP relaxed 20 defect structures with PBEsol, and then, with r²SCAN+rVV10, the best at each charge that the defect held. A relaxation stops, often at its first step in the second functional, once it is predicted to gain under 4 meV more in the first or 8 meV in the second, and that gain is counted. One that runs out of steps may have up to 50 meV left. The size correction (after Kumagai and Oba) uses a static permittivity of 11.7.", "Only its likeliest places were calculated, so a lower one may have been missed. Only the nearest neighbours are listed, so longer bonds may be left out.", "The remaining notes are on the crystal's structure and ground state.", "Without spin–orbit coupling, a narrow gap in r²SCAN+rVV10 of a compound of Sb, Te, Hg or Tl can be too wide as well as too narrow.", "With spin–orbit coupling a gap in r²SCAN+rVV10 is usually too narrow, so it needn't be nearer the real one than the gap without."], "caution": "Some of these results are doubtful; see the notes after them.", "values": {"host_band_gap_eV": 1.28, "stable_charges": [1, -1], "further_charges_may_be_stable": true, "transition_levels": [{"charges": "+1/-1", "above_valence_band_eV": 1.25, "below_conduction_band_eV": 0.03}]}, "structure": {"cell": {"a": 13.037}, "sites": [["Hg", "4a", 0, 0, 0], ["Cd", "4b", 0.5, 0.5, 0.5], ["Cd", "24g", 0.0003, 0.25, 0.25], ["Te", "16e", 0.375, 0.375, 0.375], ["Te", "16e", 0.8747, 0.8747, 0.8747]], "relaxed_in": "r²SCAN+rVV10", "starting_structure": "an ordered model of a disordered alloy, made by putting other elements into a structure from the Materials Project or the Crystallography Open Database and relaxing it with the learned potential PET-OMat"}, "ground_state": {"method": "r²SCAN+rVV10", "program": "our DFT code", "energy_above_hull_meV_per_atom": 2, "magnetic_order": "none"}, "notes_on_the_results": {"notes": ["VASP then relaxed the perfect cell and three of the defect's structures in HSE06, on the same lattice but without dispersion forces. The perfect cell's atoms moved by up to 0.01 Å, which gained 0.01 eV, and the defect's structures were given the same moves beforehand. The valence-band top is the perfect cell's highest level, moved by r²SCAN's step from its k-point to the true top, and the gap of 1.3 eV is HSE06's by our DFT code. These values leave out spin–orbit coupling, which narrows the ground state's gap by 0.25 eV.", "With r²SCAN+rVV10, VASP also relaxed the states that are stable or nearly so in a larger supercell, of 128 atoms whose images lie 18.4 Å apart, and corrected them likewise. That changed their energies by +0.07 eV at +1, +0.03 eV at 0 and +0.03 eV at −1. HSE06 wasn't run in that cell, and its energies at those charges are given the same changes.", "As the Fermi level rises through the gap, the defect's charge goes from +1 to −1. (+1/−1) lies 1.25 eV above the valence-band top and 0.03 eV below the conduction-band bottom. It takes more than one electron at once, but there the charge 0 lies 0.02 eV higher by a hydrogen-like estimate, so near that a negative U isn't shown.", "Counting from the valence-band top, the study from r²SCAN+rVV10's energies, in the same gap, has (+1/−1) at 1.09 eV.", "At a charge of +1, it has 1 Te at 1.67 Å. At a charge of −1, it has 2 Cd at 1.94 Å, and 2 Cd atoms have moved 0.7 to 0.8 Å towards it.", "The defect's own relaxation in HSE06 gained 0.02 eV at +1, 0.02 eV at 0 and 0.01 eV at −1.", "From H₂ gas at 1000 K and 1 bar, whatever else that would form, H⁺ costs 1.06 eV with the Fermi level at the valence-band top.", "The level (+1/−1) lies so near the conduction-band bottom that the charge −1 may not be stable.", "The remaining notes are on the crystal's structure and ground state.", "The ground state's band edges weren't searched for again with spin–orbit coupling, so its gap with that may be too wide."]}, "run_times": {"this_property": ["Our DFT code, r²SCAN single point, 2 runs (16 atoms): 5 s (16 k-points) and 16 s (4×4×4 k-mesh) on 4 vCPUs (AMD EPYC).", "Our DFT code, r²SCAN single point with band energies (16 atoms, 4×4×4 k-mesh, bands at 20 k-points): 15 s on 16 vCPUs (AMD EPYC).", "Our DFT code, r²SCAN single point with band energies, 2 runs (16 atoms, 4×4×4 k-mesh): 23 s (bands at 2 k-points) and 26 s (bands at 4 k-points) on 4 vCPUs (AMD EPYC).", "Our DFT code, HSE06 single point with band energies (16 atoms, 3×3×3 k-mesh, bands at 1 k-point): 93 s on 16 vCPUs (AMD EPYC).", "Our DFT code, r²SCAN DFPT Γ-point phonons, permittivity and Born charges with their ground state (16 atoms, 4×4×4 k-mesh, further k-points of its own for the field's response): 3.0 min on 16 vCPUs (AMD EPYC).", "pydefect, finite-size charge corrections, 23 runs: 2 to 3 s each on 4 vCPUs, summing to 55 s.", "Its runs, timed or not, include those on the perfect crystal, and the semilocal search for the defect's structures."]}}